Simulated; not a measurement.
{"formula": "TaCl4F", "space_group": "I-4", "property": "band gap under pressure", "method": {"name": "r²SCAN+rVV10, from cells of slightly less and more volume with the shape and atoms relaxed, at 0 K", "program": "dft", "known_error": "In our tests of r²SCAN on nine mostly stiff crystals without moments, the gap's dE/d ln V was on average 1.0 eV from the measured one and its dE/dP 7 meV per GPa, though a soft crystal's error per GPa can be many times that."}, "notes": ["Its molecules, chains or layers are only weakly bound to one another, so the modulus, and any slope per GPa, is rough.", "The slopes leave out spin–orbit coupling, which can change them.", "The remaining notes are on the crystal's structure and ground state.", "In a crystal of molecules, the gap in r²SCAN+rVV10 was typically 35 to 45% narrower than by G₀W₀ in our tests."], "caution": "Some of these results are doubtful; see the notes after them.", "values": {"gap_slope_with_pressure_meV_per_GPa": -46.5, "gap_slope_with_log_volume_eV": 0.51, "least_direct_gap_slope_with_log_volume_eV": 0.5, "hydrostatic_bulk_modulus_GPa": 11.1}, "structure": {"cell": {"a": 12.496, "c": 7.98}, "sites": [["Ta", "8g", 0.0476, 0.227, 0.0314], ["Cl", "8g", 0.042, 0.1701, 0.3066], ["Cl", "8g", 0.0368, 0.2336, 0.743], ["Cl", "8g", 0.0604, 0.6299, 0.0709], ["Cl", "8g", 0.1921, 0.7085, 0.4519], ["F", "8g", 0.0825, 0.8751, 0.0085]], "relaxed_in": "r²SCAN+rVV10", "starting_structure": "a measured one from the Crystallography Open Database"}, "ground_state": {"method": "r²SCAN+rVV10", "program": "dft", "energy_above_hull_meV_per_atom": 0, "band_gap_eV": 3.44, "band_gap_with_spin_orbit_eV": 3.35, "magnetic_order": "none"}, "notes_on_the_results": {"notes": ["With 2% less and more volume (steps of 0.02 in ln V), and the shape and atoms relaxed, the pressure changes by +0.24 and −0.20 GPa, which is a bulk modulus of 11.1 GPa. Each 1% of volume changes a by 0.31% and c by 0.39%.", "The r²SCAN+rVV10 gap changes by −10 meV when squeezed and by +10 meV when stretched, so dE/d ln V is 0.51 eV and dE/dP is −46.5 meV per GPa.", "The least direct gap changes by −10 meV when squeezed and by +10 meV when stretched, so its dE/d ln V is 0.50 eV and its dE/dP is −44.9 meV per GPa.", "A slope of under 1 eV in the volume is within the method's error, so even its sign is unsure.", "The remaining notes are on the crystal's structure and ground state.", "The crystal's relaxation moved far from the starting structure."]}, "run_times": {"this_property": ["r²SCAN+rVV10 relaxation in a fixed cell, 5 runs (24 atoms, 81 k-points): from 22 s (1 step) to 60 s (5 steps) on 16 vCPUs (Intel Xeon), summing to 3.4 min.", "r²SCAN+rVV10 single point with band energies, 3 runs (24 atoms, 3×3×3 k-mesh, bands at 14 k-points): 11 to 19 s each on 16 vCPUs (Intel Xeon), summing to 43 s.", "Together these used 66 vCPU-minutes."]}}